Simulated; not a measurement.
{"material": "amorphous SiO₂/largely crystalline HfO₂ with an oxide layer of 75% Dy and 25% Cs", "family": "dipole layers between amorphous silica and largely crystalline hafnia", "design": {"dopant": "Dy", "codopant": "Cs", "share": 25}, "added_cations_1e14_per_cm2": {"Cs": 1.81, "Dy": 5.44}, "method": "Learned potentials made this structure. NEP89 quenched the two films, and PET-MAD relaxed them, and then, with every mass set to 25 u, melted the middle of the stack at 5000 K, held it at 3200 K for 4.5 ps, cooled it to 1400 K in 9 ps and then to 100 K, and relaxed it. r²SCAN in our DFT code at 500 eV (PAW, Γ point, dipole correction) then relaxed it for up to 12 steps, towards 0.12 eV/Å. Atoms tagged 0 stayed where the potentials put them, and those tagged 2 moved as one body. The undoped stacks' and crystalline oxides' values were calculated beforehand in our DFT code, with the same PAW files. A threshold shift is the vacuum step of a blank, which is the same stack with a layer of HfO₂, less this stack's. The learned potential is poor for open 4f shells, so it melted Y in place of Dy, and only the DFT relaxation tells the two apart. There Dy is trivalent, with its 4f electrons held in the core, so their levels are left out of the gap.", "check_against_measurements": "This method missed its check: for six elements, differences between mean shifts were 0.32 V off, where 0.25 was allowed and predicting no change gives 0.44. That supports a large change's direction, and not its size. The other quantities are unchecked. No measured shift was compared for Cs. Measured with Dy alone, in other stacks: about −0.25 V from a 1 nm cap, of which an unknown share reached the interface (Van Elshocht et al., Journal of Vacuum Science and Technology B 27, 209, 2009).", "limits": "There is no silicon channel, gate metal or fixed charge, and the layer was put at the interface by hand. The potentials have no explicit long-range electrostatics. PET-MAD's energies favour large dipoles more than r²SCAN's do, so it probably exaggerates differences between layers. The slab's free faces can set its gap. The melt's height is fixed by an assumed volume for each oxide, which the added thickness mostly repeats.", "note": "This is one small glass. Its step scatters from glass to glass by 0.6 to 1.2 V, depending on the layer, so only the mean of many is a prediction. A state's shares are as our DFT code divides it among the atoms, and another division would give other shares.", "caution": "Some of these results are doubtful; see the notes after them.", "zero_of_the_shifts": "The blank only adds HfO₂ to HfO₂, which should shift nothing, yet its vacuum step lies 0.26 ± 0.05 V from that of the stack with no layer, for an unknown cause. So the zero of these shifts is unsure by about that much, and those from the blank were mostly more negative than the measured ones.", "threshold_shift_of_all_cells_V": {"mean": -0.76, "standard_error": 0.079, "cells": 125, "mean_from_the_stack_with_no_layer": -0.489}, "r2SCAN": {"vacuum_step_hafnia_less_silica_eV": -0.627, "slab_gap_eV": 4.058, "highest_filled_state_shares": {"Si": 0.0, "O": 0.93, "Hf": 0.04, "Cs": 0.0, "Dy": 0.02}, "lowest_empty_state_shares": {"Si": 0.29, "O": 0.67, "Hf": 0.0, "Cs": 0.02, "Dy": 0.03}, "threshold_shift_V": -1.395, "largest_force_left_eV_per_angstrom": 0.096, "dopants": {"Cs": {"effective_coordination_number": 6.22, "oxygen_bond_angstrom": 3.23, "share_of_its_oxygens_on_Si": 0.93, "share_of_its_oxygens_on_Hf": 0.07}, "Dy": {"effective_coordination_number": 5.06, "oxygen_bond_angstrom": 2.236, "share_of_its_oxygens_on_Si": 0.44, "share_of_its_oxygens_on_Hf": 0.67}}, "Si_O_Si_bridges": 41, "oxygens_on_one_Si": 14, "O_O_bonds": 0}, "structure_from_the_learned_potentials": {"cell_angstrom": [10.5, 10.5, 30.0], "elements": "Si O Si O Si O Si Si O O O Si O Si O O O Si O O O O Si O Si O O O O Si O O O O O O Si Si Si Si Si O O O O O Si O O O O O O O O O Si O O O Si Si O O O Si O Si O O Si Si O O Hf Hf O O Hf O Hf O O O O Hf Hf O Hf O Hf O O Hf O O O O O Hf O Hf O O O O Hf O O O O Hf O O Hf O O Hf Hf O O Hf O Hf Hf O Hf O O O Hf O O O Hf O O O O O O Hf Hf O O O O O Cs O Dy Dy Dy O Dy O O O Dy O Dy Cs", "tags": "010100001111110111111101100110010010111010000111100000100001010011010010121221122121122112221112211121211111221211112211122212121221221222121222111111111111111111", "positions_angstrom": [[3.743, 9.258, 7.47], [4.792, 4.304, 10.976], [0.996, 9.025, 6.629], [3.883, 1.815, 11.087], [5.669, 6.847, 7.636], [3.729, 0.395, 7.684], [1.188, 6.043, 6.309], [9.689, 3.949, 6.078], [7.995, 9.564, 12.423], [2.955, 10.398, 12.494], [7.031, 6.703, 16.016], [8.634, 0.326, 9.171], [4.189, 7.793, 12.984], [1.427, 3.772, 10.896], [6.398, 7.084, 9.061], [7.589, 7.3, 13.678], [1.544, 2.989, 18.619], [8.117, 7.632, 15.211], [2.55, 3.651, 9.713], [8.374, 9.106, 9.056], [2.634, 3.971, 16.419], [1.366, 2.222, 11.533], [3.985, 4.706, 6.431], [8.54, 1.572, 13.136], [2.488, 1.005, 11.345], [5.349, 4.508, 5.505], [6.988, 3.467, 7.338], [8.942, 0.708, 10.674], [1.997, 0.162, 10.041], [10.188, 5.199, 8.743], [9.614, 4.097, 7.705], [0.031, 10.173, 12.407], [8.946, 6.193, 9.028], [3.477, 3.138, 6.669], [3.604, 9.374, 14.911], [4.702, 2.614, 8.751], [3.784, 4.867, 15.646], [8.285, 7.992, 12.401], [4.052, 3.158, 10.133], [4.295, 1.884, 7.366], [2.751, 2.791, 17.534], [2.595, 9.152, 6.321], [4.532, 5.652, 7.681], [8.241, 4.316, 5.372], [0.747, 9.041, 8.239], [1.878, 4.825, 12.009], [3.167, 9.004, 13.402], [7.778, 7.316, 11.047], [9.864, 7.64, 12.509], [8.18, 1.117, 6.334], [0.695, 7.567, 5.962], [9.844, 1.242, 8.344], [0.072, 10.287, 6.14], [0.232, 5.026, 5.492], [1.228, 8.319, 10.771], [2.716, 5.594, 5.905], [6.854, 4.629, 6.187], [5.634, 1.477, 6.554], [7.288, 1.22, 8.745], [2.994, 6.295, 15.334], [9.772, 1.103, 6.692], [9.012, 0.366, 12.286], [5.046, 8.304, 7.133], [3.22, 8.6, 8.863], [0.101, 4.392, 10.108], [7.951, 7.495, 9.452], [6.85, 6.189, 6.697], [1.795, 9.15, 9.498], [0.929, 5.877, 7.92], [10.278, 2.436, 5.894], [0.582, 8.656, 12.251], [7.044, 1.832, 7.249], [1.05, 8.389, 17.128], [2.977, 3.101, 22.615], [5.373, 1.2, 18.778], [1.728, 6.593, 24.201], [5.832, 4.848, 24.625], [7.901, 9.168, 15.558], [5.332, 8.331, 19.224], [0.582, 4.844, 24.628], [1.729, 3.096, 24.201], [1.401, 6.435, 18.785], [8.227, 3.095, 22.615], [9.215, 1.148, 20.881], [6.675, 1.947, 20.037], [9.64, 8.343, 23.097], [6.979, 3.096, 24.202], [4.115, 8.412, 20.957], [0.009, 1.263, 19.126], [0.584, 8.344, 24.622], [4.391, 8.348, 23.097], [5.506, 10.097, 22.812], [7.497, 4.247, 18.329], [7.936, 6.648, 20.538], [6.218, 1.386, 17.074], [0.584, 1.346, 24.624], [8.226, 6.599, 22.615], [4.737, 8.517, 17.222], [1.559, 1.418, 20.716], [8.245, 5.778, 17.409], [3.025, 4.849, 24.573], [0.136, 4.827, 19.282], [0.254, 6.592, 22.812], [4.113, 1.365, 20.923], [9.321, 6.689, 18.925], [1.624, 8.305, 20.588], [8.072, 9.92, 20.514], [4.114, 6.677, 19.081], [0.256, 3.096, 22.811], [2.975, 10.095, 22.614], [10.119, 4.916, 17.275], [9.641, 4.844, 23.098], [9.314, 9.838, 18.888], [1.616, 4.727, 20.668], [2.712, 10.172, 20.55], [9.836, 1.308, 17.314], [8.276, 1.349, 24.573], [1.727, 10.094, 24.198], [0.321, 8.35, 19.058], [1.409, 10.181, 18.903], [6.787, 8.312, 20.802], [9.641, 1.346, 23.097], [5.833, 1.346, 24.627], [6.977, 6.597, 24.2], [2.813, 3.03, 20.554], [3.026, 8.346, 24.572], [2.754, 6.522, 20.49], [3.025, 1.348, 24.566], [9.381, 8.343, 20.944], [8.273, 4.847, 24.57], [4.391, 4.847, 23.098], [9.399, 5.043, 20.947], [8.276, 8.346, 24.573], [8.225, 10.097, 22.616], [7.995, 3.312, 20.484], [5.505, 3.096, 22.813], [2.976, 6.596, 22.615], [5.834, 8.349, 24.624], [6.772, 6.802, 18.733], [0.252, 10.095, 22.811], [4.097, 4.751, 20.915], [4.393, 1.346, 23.096], [6.979, 10.096, 24.202], [5.505, 6.598, 22.81], [4.309, 4.392, 14.198], [4.026, 3.007, 18.651], [4.942, 5.247, 16.678], [4.026, 10.119, 18.98], [5.606, 1.525, 14.051], [9.473, 6.914, 15.698], [1.004, 6.39, 16.393], [2.829, 9.735, 17.014], [5.414, 4.926, 18.94], [1.674, 8.322, 13.386], [3.772, 5.578, 12.466], [3.0, 1.375, 16.897], [6.682, 10.029, 18.936], [9.64, 3.087, 19.389], [4.986, 7.471, 15.481], [6.829, 4.946, 20.751], [8.066, 0.205, 17.066], [7.764, 3.6, 11.028]]}, "structure_after_r2SCAN": {"cell_angstrom": [10.5, 10.5, 30.0], "elements": "Si O Si O Si O Si Si O O O Si O Si O O O Si O O O O Si O Si O O O O Si O O O O O O Si Si Si Si Si O O O O O Si O O O O O O O O O Si O O O Si Si O O O Si O Si O O Si Si O O Hf Hf O O Hf O Hf O O O O Hf Hf O Hf O Hf O O Hf O O O O O Hf O Hf O O O O Hf O O O O Hf O O Hf O O Hf Hf O O Hf O Hf Hf O Hf O O O Hf O O O Hf O O O O O O Hf Hf O O O O O Cs O Dy Dy Dy O Dy O O O Dy O Dy Cs", "tags": "010100001111110111111101100110010010111010000111100000100001010011010010121221122121122112221112211121211111221211112211122212121221221222121222111111111111111111", "positions_angstrom": [[3.743, 9.258, 7.47], [4.8, 4.313, 10.982], [0.996, 9.025, 6.629], [3.872, 1.823, 11.072], [5.669, 6.847, 7.636], [3.729, 0.395, 7.684], [1.188, 6.043, 6.309], [9.689, 3.949, 6.078], [7.983, 9.596, 12.35], [2.92, 10.413, 12.461], [7.028, 6.918, 16.038], [8.634, 0.348, 9.188], [4.172, 7.84, 12.944], [1.438, 3.784, 10.891], [6.398, 7.084, 9.061], [7.566, 7.37, 13.667], [1.533, 3.097, 18.577], [8.132, 7.764, 15.179], [2.562, 3.668, 9.712], [8.378, 9.118, 9.081], [2.627, 4.101, 16.392], [1.352, 2.23, 11.504], [3.985, 4.706, 6.431], [8.576, 1.578, 13.176], [2.474, 1.02, 11.319], [5.349, 4.508, 5.505], [6.988, 3.467, 7.338], [8.946, 0.772, 10.676], [1.995, 0.183, 10.005], [10.188, 5.199, 8.743], [9.614, 4.097, 7.705], [0.022, 10.192, 12.383], [8.946, 6.193, 9.028], [3.477, 3.138, 6.669], [3.587, 9.434, 14.876], [4.702, 2.614, 8.751], [3.788, 4.966, 15.611], [8.266, 8.026, 12.377], [4.062, 3.169, 10.134], [4.295, 1.884, 7.366], [2.735, 2.905, 17.494], [2.595, 9.152, 6.321], [4.532, 5.652, 7.681], [8.241, 4.316, 5.372], [0.747, 9.041, 8.239], [1.885, 4.815, 12.026], [3.148, 9.032, 13.379], [7.76, 7.31, 11.042], [9.843, 7.667, 12.472], [8.18, 1.117, 6.334], [0.695, 7.567, 5.962], [9.844, 1.242, 8.344], [0.072, 10.287, 6.14], [0.232, 5.026, 5.492], [1.233, 8.338, 10.769], [2.716, 5.594, 5.905], [6.854, 4.629, 6.187], [5.634, 1.477, 6.554], [7.288, 1.22, 8.745], [2.998, 6.381, 15.266], [9.772, 1.103, 6.692], [9.011, 0.39, 12.278], [5.046, 8.304, 7.133], [3.22, 8.6, 8.863], [0.114, 4.407, 10.106], [7.951, 7.5, 9.454], [6.85, 6.189, 6.697], [1.796, 9.163, 9.494], [0.929, 5.877, 7.92], [10.278, 2.436, 5.894], [0.57, 8.676, 12.24], [7.044, 1.832, 7.249], [1.042, 8.496, 17.082], [2.943, 3.235, 22.578], [5.342, 1.33, 18.707], [1.694, 6.727, 24.164], [5.797, 4.982, 24.588], [7.994, 9.323, 15.45], [5.319, 8.463, 19.202], [0.548, 4.978, 24.59], [1.695, 3.229, 24.164], [1.402, 6.558, 18.745], [8.192, 3.229, 22.578], [9.142, 1.277, 20.821], [6.57, 2.232, 19.921], [9.606, 8.477, 23.06], [6.944, 3.23, 24.164], [4.099, 8.556, 20.919], [-0.03, 1.384, 19.085], [0.55, 8.478, 24.584], [4.357, 8.481, 23.06], [5.472, 10.231, 22.774], [7.527, 4.402, 18.34], [7.916, 6.776, 20.503], [6.189, 1.478, 16.998], [0.55, 1.48, 24.587], [8.191, 6.733, 22.577], [4.727, 8.645, 17.187], [1.525, 1.549, 20.687], [8.244, 5.909, 17.378], [2.991, 4.983, 24.536], [0.119, 4.96, 19.257], [0.22, 6.726, 22.774], [4.081, 1.487, 20.878], [9.316, 6.83, 18.883], [1.614, 8.427, 20.541], [8.068, 10.022, 20.483], [4.113, 6.804, 19.055], [0.222, 3.23, 22.774], [2.941, 10.229, 22.576], [10.117, 5.049, 17.254], [9.607, 4.978, 23.061], [9.289, 9.944, 18.831], [1.594, 4.848, 20.639], [2.692, 10.31, 20.512], [9.761, 1.483, 17.297], [8.242, 1.483, 24.536], [1.693, 10.228, 24.161], [0.312, 8.472, 19.018], [1.385, 10.308, 18.858], [6.766, 8.439, 20.774], [9.607, 1.48, 23.06], [5.799, 1.48, 24.589], [6.943, 6.73, 24.163], [2.789, 3.154, 20.519], [2.992, 8.48, 24.534], [2.738, 6.64, 20.45], [2.991, 1.482, 24.529], [9.373, 8.47, 20.905], [8.238, 4.981, 24.532], [4.357, 4.981, 23.061], [9.371, 5.197, 20.906], [8.242, 8.48, 24.536], [8.191, 10.231, 22.578], [7.976, 3.461, 20.442], [5.471, 3.23, 22.775], [2.942, 6.73, 22.577], [5.8, 8.483, 24.587], [6.758, 6.935, 18.701], [0.218, 10.229, 22.774], [4.074, 4.874, 20.862], [4.359, 1.48, 23.058], [6.945, 10.23, 24.165], [5.47, 6.732, 22.773], [4.319, 4.444, 14.181], [4.008, 3.136, 18.588], [4.95, 5.391, 16.626], [3.999, 10.24, 18.932], [5.569, 1.534, 14.072], [9.475, 7.003, 15.63], [1.003, 6.493, 16.353], [2.817, 9.848, 16.985], [5.406, 5.04, 18.929], [1.653, 8.35, 13.383], [3.776, 5.61, 12.458], [2.978, 1.493, 16.836], [6.663, 10.204, 18.937], [9.659, 3.221, 19.401], [4.969, 7.558, 15.468], [6.796, 5.1, 20.733], [8.044, 0.309, 17.028], [7.85, 3.76, 11.38]]}, "notes_on_the_results": {"known_limit": "Where our DFT code holds a lanthanide's 4f shell in the core, it uses pslibrary's PAW files with an added f projector. That projector was set by agreement with VASP, so a repeat in VASP isn't wholly independent. "}, "run_times": ["melt and quench of 2 cells with the learned potential PET-MAD, 64 runs (162 atoms): 1,912 to 5,877 s each on 4 vCPUs (AMD EPYC, Intel Xeon).", "r²SCAN relaxation in our DFT code, 126 runs (162 atoms): 134 to 1,678 s each on 16 vCPUs (AMD EPYC, Intel Xeon).", "HSE06 single point in our DFT code, 4 runs (162 atoms): 499 to 772 s each on 16 vCPUs (AMD EPYC)."]}